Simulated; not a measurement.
{"formula": "C9H13N5S2", "space_group": "P-1", "property": "band gap under pressure", "method": {"name": "r²SCAN+rVV10, from cells of slightly less and more volume with the shape and atoms relaxed, at 0 K", "program": "dft", "known_error": "In our tests of r²SCAN on nine mostly stiff crystals without moments, the gap's dE/d ln V was on average 1.0 eV from the measured one and its dE/dP 7 meV per GPa, though a soft crystal's error per GPa can be many times that."}, "notes": ["Its molecules, chains or layers are only weakly bound to one another, so the modulus, and any slope per GPa, is rough.", "The remaining notes are on the crystal's structure and ground state.", "In a crystal of molecules, the gap in r²SCAN+rVV10 was typically 35 to 45% narrower than by G₀W₀ in our tests."], "caution": "Some of these results are doubtful; see the notes after them.", "structure": {"cell": {"a": 5.807, "b": 9.292, "c": 10.934, "alpha": 89.26, "beta": 73.73, "gamma": 75.2}, "sites": [["C", "2i", 0.0314, 0.2321, 0.3378], ["C", "2i", 0.0994, 0.0767, 0.3208], ["C", "2i", 0.1273, 0.6124, 0.0715], ["C", "2i", 0.1538, 0.6906, 0.7135], ["C", "2i", 0.1666, 0.9201, 0.8015], ["C", "2i", 0.1843, 0.1491, 0.9115], ["C", "2i", 0.2594, 0.7653, 0.7829], ["C", "2i", 0.2739, 0.5984, 0.3575], ["C", "2i", 0.3495, 0.8421, 0.3841], ["H", "2i", 0.0134, 0.5519, 0.1381], ["H", "2i", 0.0595, 0.8129, 0.331], ["H", "2i", 0.1171, 0.2881, 0.3917], ["H", "2i", 0.1334, 0.8261, 0.1354], ["H", "2i", 0.1114, 0.5633, 0.3525], ["H", "2i", 0.1296, 0.582, 0.9753], ["H", "2i", 0.2176, 0.5701, 0.6977], ["H", "2i", 0.3158, 0.5802, 0.0798], ["H", "2i", 0.3242, 0.5598, 0.4436], ["H", "2i", 0.3556, 0.0533, 0.4216], ["H", "2i", 0.4011, 0.9408, 0.9075], ["H", "2i", 0.4065, 0.7075, 0.8226], ["H", "2i", 0.4302, 0.5487, 0.2745], ["N", "2i", 0.0053, 1.0038, 0.2511], ["N", "2i", 0.0328, 0.7713, 0.1], ["N", "2i", 0.2123, 0.759, 0.3576], ["N", "2i", 0.2579, -0.0002, 0.875], ["N", "2i", 0.2738, 0.9936, 0.3768], ["S", "2i", 0.368, 0.2248, 0.972], ["S", "2i", 0.3925, 0.2317, 0.5698]], "relaxed_in": "r²SCAN+rVV10", "starting_structure": "a measured one from the Crystallography Open Database"}, "values": {"gap_slope_with_pressure_meV_per_GPa": -68.5, "gap_slope_with_log_volume_eV": 0.87, "least_direct_gap_slope_with_log_volume_eV": 0.64, "hydrostatic_bulk_modulus_GPa": 12.8}, "ground_state": {"method": "r²SCAN+rVV10", "program": "dft", "energy_above_hull_meV_per_atom": 137, "band_gap_eV": 3.04, "magnetic_order": "none"}, "notes_on_the_results": {"notes": ["With 2% less and more volume (steps of 0.02 in ln V), and the shape and atoms relaxed, the pressure changes by +0.28 and −0.23 GPa, which is a bulk modulus of 12.8 GPa. Each 1% of volume changes a by 0.18%, b by 0.38% and c by 0.32%, and the angles too.", "The r²SCAN+rVV10 gap changes by −18 meV when squeezed and by +17 meV when stretched, so dE/d ln V is 0.87 eV and dE/dP is −68.5 meV per GPa.", "The least direct gap changes by −13 meV when squeezed and by +13 meV when stretched, so its dE/d ln V is 0.64 eV and its dE/dP is −49.8 meV per GPa.", "A slope of under 1 eV in the volume is within the method's error, so even its sign is unsure."]}, "run_times": {"this_property": ["r²SCAN+rVV10 relaxation in a fixed cell, 11 runs (58 atoms, 84 k-points): from 30 s (1 step) to 2.5 min (8 steps) on 16 vCPUs (Intel Xeon), summing to 15 min.", "r²SCAN+rVV10 single point with band energies, 3 runs (58 atoms, 24 k-points, bands at 39 k-points): 18 to 19 s each on 16 vCPUs (Intel Xeon), summing to 56 s.", "Together these used 4.2 vCPU-hours."]}}